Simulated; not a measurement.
{"series": "A free film of polar orthorhombic (Pca2₁) Hf0.5Zr0.5O2 with (110) faces, 8 layers of cations thick, at its crystal's own lattice, with n × (HCl taken up) on each face of the cell", "what_changes": "the number n", "about": "These values are gathered from the members' own records, and the series may have further members that aren't given here. A pair of members is compared in the methods that have both. The methods disagree on it if two put it in opposite orders, each by more than any stated margin, and it's otherwise too close to tell if one is within that margin. Signs are counted likewise. A percentage is null where the mean size is within the margin. Agreement between methods doesn't show that they're right.", "quantities": [{"quantity": "the mean surface energy of its two faces, against free HCl at 0 K, in J/m²", "methods_and_checks": ["Single points, in VASP unless another code is named, on r²SCAN+rVV10 structures that the learned potential PET-MAD searched, at 0 K with static nuclei. One-shot HSE06 is HSE06's energy and levels on r²SCAN+rVV10's orbitals, without self-consistency. It hasn't been checked against measurements. A search with twice the effort, from another seed, found a lower form, by over 0.02 J/m², in 3 of 34 films with an ending or moved ions that keep their phase. The largest gain was 0.09 J/m², or 8% of their mean surface energy. The records give the forms so found, but a film with no such start may have missed as much."], "members": [{"member": "n = 1", "r²SCAN+rVV10": 0.751, "r²SCAN": 0.575, "PBEsol": 0.533, "LDA": 0.614, "one-shot HSE06": 0.482}, {"member": "n = 3", "r²SCAN+rVV10": -0.331, "r²SCAN": -0.31, "PBEsol": -0.382, "LDA": -0.664, "one-shot HSE06": -0.243}], "agreement": {"margin": 0.02, "all methods": {"on_each_member's_sign": {"agree": 2, "disagree": 0}, "on_each_pair's_order": {"agree": 1, "disagree": 0}}, "r²SCAN against r²SCAN+rVV10": {"on_each_member's_sign": {"agree": 2, "disagree": 0}, "on_each_pair's_order": {"agree": 1, "disagree": 0}, "mean_difference": -0.0775, "mean_absolute_difference_as_percent_of_the_mean_size": 18.2, "mean_absolute_difference_in_changes_between_members_as_percent_of_their_mean_size": 18.2}, "PBEsol against r²SCAN+rVV10": {"on_each_member's_sign": {"agree": 2, "disagree": 0}, "on_each_pair's_order": {"agree": 1, "disagree": 0}, "mean_difference": -0.134, "mean_absolute_difference_as_percent_of_the_mean_size": 24.9, "mean_absolute_difference_in_changes_between_members_as_percent_of_their_mean_size": 15.4}, "LDA against r²SCAN+rVV10": {"on_each_member's_sign": {"agree": 2, "disagree": 0}, "on_each_pair's_order": {"agree": 1, "disagree": 0}, "mean_difference": -0.235, "mean_absolute_difference_as_percent_of_the_mean_size": 43.4, "mean_absolute_difference_in_changes_between_members_as_percent_of_their_mean_size": 18.1}, "one-shot HSE06 against r²SCAN+rVV10": {"on_each_member's_sign": {"agree": 2, "disagree": 0}, "on_each_pair's_order": {"agree": 1, "disagree": 0}, "mean_difference": -0.0905, "mean_absolute_difference_as_percent_of_the_mean_size": 33.0, "mean_absolute_difference_in_changes_between_members_as_percent_of_their_mean_size": 33.0}}}, {"quantity": "the film's energy over the compound's usual crystal, against free HCl at 0 K, in meV per cation", "methods_and_checks": ["Single points, in VASP unless another code is named, on r²SCAN+rVV10 structures that the learned potential PET-MAD searched, at 0 K with static nuclei. One-shot HSE06 is HSE06's energy and levels on r²SCAN+rVV10's orbitals, without self-consistency. It hasn't been checked against measurements. A search with twice the effort, from another seed, found a lower form, by over 0.02 J/m², in 3 of 34 films with an ending or moved ions that keep their phase. The largest gain was 0.09 J/m², or 8% of their mean surface energy. The records give the forms so found, but a film with no such start may have missed as much."], "members": [{"member": "n = 1", "r²SCAN+rVV10": 255.1, "r²SCAN": 220.6, "PBEsol": 208.8, "LDA": 220.1, "one-shot HSE06": 205.1}, {"member": "n = 3", "r²SCAN+rVV10": -55.7, "r²SCAN": -33.6, "PBEsol": -54.0, "LDA": -146.8, "one-shot HSE06": -3.1}], "agreement": {"margin": 3.0, "all methods": {"on_each_member's_sign": {"agree": 2, "disagree": 0}, "on_each_pair's_order": {"agree": 1, "disagree": 0}}, "r²SCAN against r²SCAN+rVV10": {"on_each_member's_sign": {"agree": 2, "disagree": 0}, "on_each_pair's_order": {"agree": 1, "disagree": 0}, "mean_difference": -6.2, "mean_absolute_difference_as_percent_of_the_mean_size": 18.2, "mean_absolute_difference_in_changes_between_members_as_percent_of_their_mean_size": 18.2}, "PBEsol against r²SCAN+rVV10": {"on_each_member's_sign": {"agree": 2, "disagree": 0}, "on_each_pair's_order": {"agree": 1, "disagree": 0}, "mean_difference": -22.3, "mean_absolute_difference_as_percent_of_the_mean_size": 15.4, "mean_absolute_difference_in_changes_between_members_as_percent_of_their_mean_size": 15.4}, "LDA against r²SCAN+rVV10": {"on_each_member's_sign": {"agree": 2, "disagree": 0}, "on_each_pair's_order": {"agree": 1, "disagree": 0}, "mean_difference": -63.1, "mean_absolute_difference_as_percent_of_the_mean_size": 40.6, "mean_absolute_difference_in_changes_between_members_as_percent_of_their_mean_size": 18.1}, "one-shot HSE06 against r²SCAN+rVV10": {"on_each_member's_sign": {"agree": 2, "disagree": 0}, "on_each_pair's_order": {"agree": 1, "disagree": 0}, "mean_difference": 1.3, "mean_absolute_difference_as_percent_of_the_mean_size": 33.0, "mean_absolute_difference_in_changes_between_members_as_percent_of_their_mean_size": 33.0}}}, {"quantity": "the film's gap, in eV", "methods_and_checks": ["Single points, in VASP unless another code is named, on r²SCAN+rVV10 structures that the learned potential PET-MAD searched, at 0 K with static nuclei. One-shot HSE06 is HSE06's energy and levels on r²SCAN+rVV10's orbitals, without self-consistency. The crystals' ionisation energies in HSE06, one-shot or self-consistent, against 9 from photoemission on oxides and GaN: 7% off on average (our mark is 10%), and 3 are too large in size; the changes between them are 71% off (mark 50%), and 24 of 27 go the right way. This missed our marks. A search with twice the effort, from another seed, found a lower form, by over 0.02 J/m², in 3 of 34 films with an ending or moved ions that keep their phase. The largest gain was 0.09 J/m², or 8% of their mean surface energy. The records give the forms so found, but a film with no such start may have missed as much. With hydrogen on the faces, the levels depend on which of several nearly tied arrangements is lowest. In 33 of our first 94 watered films with several forms, those within 0.1 eV of each other differed by over 0.5 eV in the vacuum's step, and by up to 1.9 eV, or 30% of an ionisation energy. One-shot gaps are wider than self-consistent ones by 10% in TiO2, 32% in CeO2, and within 5% of them in our other compounds that had both."], "members": [{"member": "n = 1", "r²SCAN+rVV10": 4.46, "one-shot HSE06": 5.69}, {"member": "n = 3", "r²SCAN+rVV10": 4.1, "one-shot HSE06": 5.22}], "agreement": {"margin": 0.05, "one-shot HSE06 against r²SCAN+rVV10": {"on_each_member's_sign": {"agree": 2, "disagree": 0}, "on_each_pair's_order": {"agree": 1, "disagree": 0}, "mean_difference": 1.18, "mean_absolute_difference_as_percent_of_the_mean_size": 27.5, "mean_absolute_difference_in_changes_between_members_as_percent_of_their_mean_size": 30.6}}}, {"quantity": "the crystal's ionisation energy through the film's faces, as their mean, in eV", "methods_and_checks": ["Single points, in VASP unless another code is named, on r²SCAN+rVV10 structures that the learned potential PET-MAD searched, at 0 K with static nuclei. One-shot HSE06 is HSE06's energy and levels on r²SCAN+rVV10's orbitals, without self-consistency. The crystals' ionisation energies in HSE06, one-shot or self-consistent, against 9 from photoemission on oxides and GaN: 7% off on average (our mark is 10%), and 3 are too large in size; the changes between them are 71% off (mark 50%), and 24 of 27 go the right way. This missed our marks. A search with twice the effort, from another seed, found a lower form, by over 0.02 J/m², in 3 of 34 films with an ending or moved ions that keep their phase. The largest gain was 0.09 J/m², or 8% of their mean surface energy. The records give the forms so found, but a film with no such start may have missed as much. With hydrogen on the faces, the levels depend on which of several nearly tied arrangements is lowest. In 33 of our first 94 watered films with several forms, those within 0.1 eV of each other differed by over 0.5 eV in the vacuum's step, and by up to 1.9 eV, or 30% of an ionisation energy. One-shot gaps are wider than self-consistent ones by 10% in TiO2, 32% in CeO2, and within 5% of them in our other compounds that had both."], "members": [{"member": "n = 1", "r²SCAN+rVV10": 8.12, "one-shot HSE06": 8.87}, {"member": "n = 3", "r²SCAN+rVV10": 8.68, "one-shot HSE06": 9.43}], "agreement": {"margin": 0.05, "one-shot HSE06 against r²SCAN+rVV10": {"on_each_member's_sign": {"agree": 2, "disagree": 0}, "on_each_pair's_order": {"agree": 1, "disagree": 0}, "mean_difference": 0.75, "mean_absolute_difference_as_percent_of_the_mean_size": 8.9, "mean_absolute_difference_in_changes_between_members_as_percent_of_their_mean_size": 0.0}}}, {"quantity": "the energy of the change from the bare film, against free HCl at 0 K, in eV for each (HCl taken up)", "methods_and_checks": ["Single points, in VASP unless another code is named, on r²SCAN+rVV10 structures that the learned potential PET-MAD searched, at 0 K with static nuclei. One-shot HSE06 is HSE06's energy and levels on r²SCAN+rVV10's orbitals, without self-consistency. It hasn't been checked against measurements. A search with twice the effort, from another seed, found a lower form, by over 0.02 J/m², in 3 of 34 films with an ending or moved ions that keep their phase. The largest gain was 0.09 J/m², or 8% of their mean surface energy. The records give the forms so found, but a film with no such start may have missed as much."], "members": [{"member": "n = 1", "r²SCAN+rVV10": -2.783, "r²SCAN": -2.636, "PBEsol": -2.432, "LDA": -2.689, "one-shot HSE06": -2.552}, {"member": "n = 3", "r²SCAN+rVV10": -1.757, "r²SCAN": -1.556, "PBEsol": -1.511, "LDA": -1.875, "one-shot HSE06": -1.406}], "agreement": {"margin": 0.03, "all methods": {"on_each_member's_sign": {"agree": 2, "disagree": 0}, "on_each_pair's_order": {"agree": 1, "disagree": 0}}, "r²SCAN against r²SCAN+rVV10": {"on_each_member's_sign": {"agree": 2, "disagree": 0}, "on_each_pair's_order": {"agree": 1, "disagree": 0}, "mean_difference": 0.174, "mean_absolute_difference_as_percent_of_the_mean_size": 7.7, "mean_absolute_difference_in_changes_between_members_as_percent_of_their_mean_size": 5.3}, "PBEsol against r²SCAN+rVV10": {"on_each_member's_sign": {"agree": 2, "disagree": 0}, "on_each_pair's_order": {"agree": 1, "disagree": 0}, "mean_difference": 0.298, "mean_absolute_difference_as_percent_of_the_mean_size": 13.1, "mean_absolute_difference_in_changes_between_members_as_percent_of_their_mean_size": 10.2}, "LDA against r²SCAN+rVV10": {"on_each_member's_sign": {"agree": 2, "disagree": 0}, "on_each_pair's_order": {"agree": 1, "disagree": 0}, "mean_difference": -0.012, "mean_absolute_difference_as_percent_of_the_mean_size": 4.7, "mean_absolute_difference_in_changes_between_members_as_percent_of_their_mean_size": 20.7}, "one-shot HSE06 against r²SCAN+rVV10": {"on_each_member's_sign": {"agree": 2, "disagree": 0}, "on_each_pair's_order": {"agree": 1, "disagree": 0}, "mean_difference": 0.291, "mean_absolute_difference_as_percent_of_the_mean_size": 12.8, "mean_absolute_difference_in_changes_between_members_as_percent_of_their_mean_size": 11.7}}}, {"quantity": "the mean surface stress, in N/m", "methods_and_checks": ["Single points, in VASP unless another code is named, on r²SCAN+rVV10 structures that the learned potential PET-MAD searched, at 0 K with static nuclei. One-shot HSE06 is HSE06's energy and levels on r²SCAN+rVV10's orbitals, without self-consistency. It hasn't been checked against measurements. A search with twice the effort, from another seed, found a lower form, by over 0.02 J/m², in 3 of 34 films with an ending or moved ions that keep their phase. The largest gain was 0.09 J/m², or 8% of their mean surface energy. The records give the forms so found, but a film with no such start may have missed as much."], "members": [{"member": "n = 1", "r²SCAN+rVV10": -0.44}, {"member": "n = 3", "r²SCAN+rVV10": -2.19}]}, {"quantity": "the polar shift in the film's middle, as a percentage of the crystal's", "methods_and_checks": ["Single points, in VASP unless another code is named, on r²SCAN+rVV10 structures that the learned potential PET-MAD searched, at 0 K with static nuclei. One-shot HSE06 is HSE06's energy and levels on r²SCAN+rVV10's orbitals, without self-consistency. It hasn't been checked against measurements. A search with twice the effort, from another seed, found a lower form, by over 0.02 J/m², in 3 of 34 films with an ending or moved ions that keep their phase. The largest gain was 0.09 J/m², or 8% of their mean surface energy. The records give the forms so found, but a film with no such start may have missed as much. With hydrogen on the faces, the levels depend on which of several nearly tied arrangements is lowest. In 33 of our first 94 watered films with several forms, those within 0.1 eV of each other differed by over 0.5 eV in the vacuum's step, and by up to 1.9 eV, or 30% of an ionisation energy."], "members": [{"member": "n = 1", "r²SCAN+rVV10": 95.0}, {"member": "n = 3", "r²SCAN+rVV10": 89.0}]}]}